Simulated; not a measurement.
{"formula": "Ca2As", "space_group": "I4/mmm", "property": "optical response and colour of a metal", "method": {"name": "r²SCAN+rVV10", "program": "dft", "known_error": "In our tests on 21 metals, its reflectance near 633 nm missed the measured one by 4 percentage points in the median, but by 19 to 28 in copper, TiN and AuAl₂, and in an earlier test by 38 in VN."}, "notes": ["The spectrum is that of independent particles, without local fields or spin–orbit coupling. The free electrons' damping isn't calculated, but taken as 0.1 eV. The transitions between bands are smeared by 0.1 eV, and their lifetimes, which would smooth peaks and dips, are left out.", "A reflectance is a flat surface's at normal incidence, and the colour is that of its mirror reflection in daylight. They and ε are means over polarisations. The film is free-standing and has that mean ε, and the sunlight is AM1.5G. The sphere is far smaller than the wavelength, and a value for a range is a mean over photon energy. The dip is the lowest clear local minimum from 390 to 750 nm, and its place is only rough."], "caution": "Some of these results are doubtful; see the notes after them.", "structure": {"cell": {"a": 4.529, "c": 15.754}, "sites": [["Ca", "4c", 0, 0.5, 0], ["Ca", "4e", 0, 0, 0.179], ["As", "4e", 0, 0, 0.3656]], "relaxed_in": "r²SCAN+rVV10", "starting_structure": "a calculated one from the Materials Project"}, "values": {"unscreened_plasma_energy_of_free_electrons_eV": null, "polarisation_of_plasmon_and_onset": "none, as they are those of the mean ε", "lowest_plasmon_eV": null, "interband_onset_eV": null, "reflectance_percent": {"450 nm": 34, "550 nm": 27, "633 nm": 28, "650 nm": 29}, "permittivity_at_633_nm": {"ε1": 8.0, "ε2": 5.1}, "dip_in_reflectance": {"wavelength_nm": 590, "reflectance_percent": 24}, "interband_ε2": {"0.5 eV": 2.9, "0.75 eV": 3.0, "1 eV": 2.8, "1.25 eV": 3.0, "1.5 eV": 4.1, "2 eV": 4.7, "3 eV": 8.4, "5 eV": 7.5}, "colour_CIELAB": {"L*": 59, "a*": 2, "b*": -9, "C*": 9}, "sunlight_absorbed_by_an_opaque_piece_percent": 70, "daylight_through_a_10_nm_film_percent": 62, "width_of_hyperbolic_range_eV": 0.0, "absorption_of_a_small_sphere_in_water_um2_per_um3": {"400 to 700 nm": 5.6, "700 to 1350 nm": 2.6}, "mean_interband_ε2_from_800_to_2500_nm": 3.1}, "ground_state": {"method": "r²SCAN+rVV10", "program": "dft", "energy_above_hull_meV_per_atom": 47, "magnetic_order": "none"}, "notes_on_the_results": {"notes": ["In this method it is a semimetal, whose few free carriers depend on how the Fermi level is smeared. Their plasma energy comes out about 0.7 eV (0.8 across c and 0.3 along c), which is too rough to count as a value, and the plasmon gets none either.", "Up to 8 eV, the mean ε₂ of the transitions between bands has local peaks of 4.9 at 1.8 eV and 17 at 3.4 eV. It is already over 1 at 0.3 eV, the lowest energy that is looked at, so no onset is given.", "At 633 nm, depending on the polarisation, it reflects 30% across c and 23% along c, a contrast of 7 points.", "Between 0.5 and 5 eV, a small sphere of it in water absorbs with its most prominent peak at 2.00 eV, where its cross-section for each volume is 7.2 μm² per μm³ and ε is 5.1 + 4.0i for the polarisation that absorbs most. By 5 eV that cross-section has risen further, to 56. The sphere's plasmon needs ε₁ near −3.5 and a small ε₂.", "From 3.93 eV to 4.54 eV, ε₁ is negative for one polarisation and positive for another, and that is the widest of several such stretches. But to count as hyperbolic it has to be larger in size than ε₂ in both, and no such range is 0.05 eV wide. Within that stretch it comes nearest at 4.11 eV, where ε is 1.4 + 10i across c and −1.4 + 10i along c."]}, "run_times": {"this_property": ["r²SCAN+rVV10 single point with independent-particle optics (6 atoms, 400 k-points, 65 empty bands): 4.3 min on 4 vCPUs (AMD EPYC)."]}}